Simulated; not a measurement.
{"formula": "ZrO2", "space_group": "Fm-3m", "property": "the optical frequencies, with the atoms that move in each", "method": {"name": "lattice dynamics at Γ, starting from the crystal as relaxed in HSEsol", "program": "our DFT code", "run_in": "HSEsol", "as_run": ["Our DFT code calculated the vibrations at Γ by perturbation theory in HSEsol, for the relaxed crystal."], "in_general": "The harmonic frequencies at the zone centre of the primitive cell are calculated in the ground state's own method and magnetic order, for a metal or an insulator. They leave out the longitudinal shift, anharmonicity and the rest of the zone, so they can't show that a crystal is stable. Against 15 or more crystals' measurements, r²SCAN's and HSE06's highest frequency was typically 2 or 3% off, more if soft. Our DFT code gives the force constants, or VASP the forces on displaced atoms, from which our own scripts take them. The scripts impose the crystal's symmetry and the acoustic sum rule, and find the modes.", "caveats": ["Pure ZrO₂ is cubic only when very hot. Cubic crystals measured at room temperature usually hold Y or Ca, with O vacancies. This is the pure oxide."]}, "notes": ["Our DFT code calculated the vibrations at Γ by perturbation theory in HSEsol, for the relaxed crystal."], "structure": {"cell": {"a": 5.038}, "sites": [["Zr", "4a", 0, 0, 0], ["O", "8c", 0.25, 0.25, 0.25]], "relaxed_in": "HSEsol", "starting_structure": "a measured one from the Crystallography Open Database"}, "values": {"lowest_optical_vibration_at_Γ_in_cm⁻¹": 271, "highest_vibration_at_Γ_without_the_longitudinal_shift_in_cm⁻¹": 592}, "notes_on_the_results": {"notes": ["Optical vibrations at Γ in cm⁻¹, each with the element that has the largest share of its kinetic energy: 271 (×3, 74% O), 592 (×3, 100% O). In a polar crystal these are the transverse frequencies.", "Each element's frequency in cm⁻¹, if one of its atoms moved in every primitive cell, all in step, with the other atoms held, as a root mean square over sites and directions: Zr 138 and O 450. That leaves out the forces between an atom and its own copies, the nearest 3.6 Å away, so an atom that moved alone could be far faster. The root mean square of all the frequencies at Γ, with the three acoustic ones as zero, is 376 cm⁻¹."]}, "run_times": {"this_calculation": ["Our DFT code, HSEsol DFPT Γ-point phonons with their ground state (3 atoms, 7×7×7 k-mesh): 22 s on 16 vCPUs (Intel Xeon)."]}}